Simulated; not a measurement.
{"material": "amorphous Ge₁₀As₅Te₈₅", "nominal_atomic_percent": {"As": 5.0, "Ge": 10.0, "Te": 85.0}, "how_its_cells_were_made": "A learned potential (a NEP) cooled 6 melts of about 100 atoms (starting temperature 1200 K) at 0.7 K/ps, under 0.3 GPa, and another, PET-MAD, annealed them. VASP, in r²SCAN+rVV10 without spin, then relaxed each glass's atoms and volume at 0 K. The melts were cooled under a load, which was chosen to bring six trial glasses near their measured densities. So fast a quench leaves more disorder than a real glass has, and the composition may really crystallise or unmix.", "cells": 6, "density": {"method": "The volume that VASP's r²SCAN+rVV10 gave after the learned potential's quench.", "known_error": "It was about 4% under the measured density in 32 chalcogenide glasses and films.", "g_per_cm3": 5.51}, "thermal_conductivity": {"method": "Calculated by the harmonic theory of Allen and Feldman, in r²SCAN+rVV10 without spin, by our plane-wave PAW DFT code. That relaxed each cell's atoms again at its volume, to 0.003 eV/Å, and found its force constants by perturbation theory, at 300 eV and Γ. They were interpolated to 4×4×4 wavevectors, with the long-ranged forces of the Born charges. Those forces are left out in cells 2, 3, 4 and 5, and the levels there are smeared by 0.05 eV. A mode's diffusivity sums its couplings to the others by the heat flux, and we gave that sum's delta function a Gaussian's standard deviation of 0.25 to 0.27 meV, which is four spacings of the lower half of the modes. The modes have Bose–Einstein statistics, and the structure is frozen at every temperature. Anharmonicity, the long free paths of sound waves, any electrons' heat and a film's interfaces are left out.", "known_error": "It usually reads low, and it failed its check on changes. For about 35 chalcogenide glasses and films at room temperature, it gave a median of about 0.75 of the measured value, and 0.6 to 1.15 for eight in ten. Most bulk selenides read about 0.7, as did Ge₂Sb₂Te₅, the best-measured film, while one laboratory's films and two Te-rich glasses mostly read high. It followed the changes among bulk Ge–Ga–Se glasses, but among like tellurides it did worse than assuming none. Other temperatures are unchecked, and many such glasses soften or crystallise below 600 K.", "numerical_tests": "In tests on about ten chalcogenide cells, another k-point moved the value at 300 K by up to 4%, and the recommended 500 eV by about 1% at most. Leaving out the Born charges' forces lowered it by 2 to 6%. VASP's force constants, with our own sum, gave 7% more in one cell. Twice the atoms moved GeSe₂'s by −1 ± 3%.", "cautions": ["Some of these results are doubtful; see the notes after them."], "at_300_k_w_per_m_k": 0.125, "its_standard_error_over_the_cells": 0.001, "by_cell_at_300_k_w_per_m_k": {"1": 0.122, "2": 0.127, "3": 0.121, "4": 0.126, "5": 0.127, "6": 0.127}, "thermal_diffusivity_at_300_k_mm2_per_s": 0.111, "by_temperature_w_per_m_k": {"100 K": 0.119, "150 K": 0.123, "200 K": 0.124, "250 K": 0.125, "300 K": 0.125, "400 K": 0.125, "500 K": 0.126, "600 K": 0.126}, "notes_on_the_results": {"cautions": ["In cell 3, some interpolated modes away from Γ are imaginary, and are left out.", "Cell 3: Its response to a field was very uneven, or off by over 10% by the program's estimate, so it was run again without the field.", "Cell 4: Its response to a field was very uneven, or off by over 10% by the program's estimate, so it was run again without the field."]}}, "minimum_thermal_conductivity": {"method": "Cahill and Pohl's formula, for comparison, with the speeds of sound from Voigt's averages of VASP's r²SCAN+rVV10 elastic constants. For those a learned potential proposed how the ions follow a strain.", "known_error": "It reads high. For about 35 chalcogenides, the value at 300 K was a median 1.3 times the measured one, and 1.1 to 2.1 for eight in ten. Such cells' Young's moduli average about 14% under the measured ones, so the speeds are probably a little low.", "longitudinal_and_transverse_speeds_km_per_s": [2.1, 1.12], "at_300_k_w_per_m_k": 0.22, "at_high_temperature_w_per_m_k": 0.22}, "thermodynamics": {"method": "Our harmonic sums over the same r²SCAN+rVV10 modes of our DFT code, at constant volume.", "known_error": "They weren't checked against measurements. They leave out anharmonicity, expansion, the glass transition and the configurational entropy.", "heat_capacity_j_per_g_k": {"100 K": 0.172, "150 K": 0.19, "200 K": 0.198, "250 K": 0.202, "300 K": 0.204, "400 K": 0.206, "500 K": 0.207, "600 K": 0.208}, "vibrational_entropy_at_300_k_j_per_k_and_mole_of_atoms": 49.9, "zero_point_energy_mev_per_atom": 18.1}, "vibrations": {"method": "Our sums over the same harmonic r²SCAN+rVV10 modes and Allen–Feldman diffusivities of our DFT code, with the cells pooled. A participation ratio is 1 where all atoms share a mode's energy equally.", "known_error": "They weren't checked against measurements. In four cells of various glasses, VASP's wavenumbers agreed within about 5 cm⁻¹ (root mean square). So small a cell describes the lowest band poorly, and overstates a localised mode's participation ratio.", "columns": ["per cent of the modes", "their mean diffusivity in mm²/s", "per cent of the conductivity at 300 K", "their mean participation ratio at Γ", "per cent of the infrared intensity at Γ, by the Born charges of cells 1 and 6"], "by_wavenumber_per_cm": {"0 to 20": [4.1, 0.408, 15.5, 0.43, 2.0], "20 to 40": [13.6, 0.234, 29.4, 0.49, 6.0], "40 to 60": [16.6, 0.166, 25.3, 0.48, 9.2], "60 to 80": [16.9, 0.117, 17.9, 0.43, 14.3], "80 to 100": [10.7, 0.066, 6.4, 0.3, 11.0], "100 to 120": [4.1, 0.025, 0.9, 0.11, 8.4], "120 to 140": [7.2, 0.028, 1.8, 0.15, 12.7], "140 to 160": [7.2, 0.024, 1.5, 0.13, 6.8], "160 to 180": [6.5, 0.014, 0.8, 0.09, 7.7], "180 to 200": [4.2, 0.005, 0.2, 0.04, 7.9], "200 to 220": [5.2, 0.006, 0.3, 0.05, 9.6], "220 to 240": [3.2, 0.004, 0.1, 0.04, 4.3], "240 to 260": [0.4, 0.001, 0.0, 0.03, 0.2]}}, "run_times": ["r²SCAN+rVV10 relaxation, perturbation theory with a field and Allen–Feldman sums in our DFT code, 4 runs (97 to 102 atoms): 3,032 to 3,952 s each on 16 vCPUs (AMD EPYC).", "r²SCAN+rVV10 relaxation, perturbation theory and Allen–Feldman sums in our DFT code, 4 runs (97 to 102 atoms): 2,832 to 3,656 s each on 16 vCPUs (AMD EPYC)."]}